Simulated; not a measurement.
{"formula": "Ag2AuBi", "space_group": "P4/mmm", "property": "Mössbauer parameters", "of": {"nucleus": "197Au"}, "method": {"name": "r²SCAN", "program": "dft", "known_error": "Those of linear gold(I) were 11 to 38% too small, and those of square-planar gold(III) up to 1.9 mm/s off, most of all where the measured one is near zero."}, "notes": ["Spin–orbit coupling is left out, which can move the gradients at and beside Au and Bi. In our tests it moved some heavy elements' by next to nothing, and Bi's in Bi₂Se₃ by over half."], "values": {"sites": {"Au": {"isomer_shift_mm_per_s": null, "quadrupole_splitting_mm_per_s": -0.29, "Vzz_1e21_V_per_m2": -2.75, "asymmetry": 0, "Vzz_axis": "along c"}}}, "structure": {"cell": {"a": 4.315, "c": 4.387}, "sites": [["Ag", "2e", 0, 0.5, 0.5], ["Au", "1a", 0, 0, 0], ["Bi", "1c", 0.5, 0.5, 0]], "relaxed_in": "r²SCAN", "starting_structure": "a calculated one from the Alexandria database"}, "ground_state": {"method": "r²SCAN", "program": "dft", "energy_above_hull_meV_per_atom": 125, "magnetic_order": "none"}, "notes_on_the_results": {"notes": ["The parameters are for atoms at rest. Velocities are for the γ ray of 77.3 keV. The splitting has the sign of eQVzz, for the ground level's tabulated quadrupole moment Q of +547 mb (Stone, IAEA, INDC(NDS)-0833, 2021).", "At Au the isomer shift comes out as +1.25 mm/s.", "At Au, a coarser mesh of k-points changes the quadrupole splitting by 0.03 mm/s.", "By Löwdin's projections in the DFT code, Au's d orbitals hold 9.77 electrons, and dxy + dx²−y² − (dxz + dyz)/2 − dz² is −0.04, with z along the axis of Vzz. These counts move charge from anions to cations, so they compare only between sites with like neighbours, and to about 0.03 electron. A positive imbalance makes Vzz more positive, but uneven p orbitals, which aren't counted, often outweigh it.", "The isomer shift is against a source in Pt, from the density at the nucleus by a straight line that is fitted to the measured shifts of 12 sites. It misses those by nearly a fifth of their range, so the shift isn't given as a value."]}, "run_times": {"this_property": ["r²SCAN single point with electric field gradients (4 atoms, 12,274 k-points): 1.9 min on 4 vCPUs (Intel Xeon).", "r²SCAN single point with electric field gradients on a coarser k-mesh as a check (4 atoms, 4,704 k-points): 30 s on 4 vCPUs (Intel Xeon).", "r²SCAN single point (4 atoms, 2,592 k-points): 44 s on 4 vCPUs (Intel Xeon).", "Together these used 12 vCPU-minutes."]}}